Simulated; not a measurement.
{"material": "amorphous W₆₈Ti₁₇Al₁₅", "nominal_atomic_percent": {"Al": 15.0, "Ti": 17.0, "W": 68.0}, "how_its_cells_were_made": "The learned potential PET-MAD-S 1.6 cooled 6 melts of about 100 atoms (starting temperature 3000 to 3300 K) at 33 to 110 K/ps, with its pressure corrected to DFT's, to 45% of their starting temperature, and then to 300 K in a few ps. VASP, in r²SCAN at one k-point, without spin, then relaxed each glass's atoms and volume at 0 K. So fast a quench leaves more disorder than a real glass has, and the composition may really crystallise or unmix.", "cell": "Number 3 of 6. One cell's values scatter about the glass's.", "atoms_in_the_cell": {"Al": 14, "Ti": 17, "W": 66}, "structure": {"method": "A learned potential's quench, relaxed in r²SCAN by VASP.", "cubic_cell_side_angstrom": 11.664, "positions_angstrom": {"Al": [[3.45, 3.58, 9.93], [8.14, 2.38, 1.61], [0.83, 9.21, 0.45], [6.81, 6.09, 10.37], [3.76, 1.96, 7.88], [11.32, 11.33, 2.49], [1.31, 10.01, 6.2], [1.55, 6.91, 1.94], [3.87, 8.43, 8.77], [10.49, 2.14, 2.7], [1.95, 10.62, 3.61], [10.0, 0.63, 7.06], [4.85, 5.03, 4.94], [6.37, 1.02, 8.0]], "Ti": [[7.17, 1.17, 10.87], [6.0, 3.86, 8.66], [2.38, 4.8, 3.66], [10.49, 9.8, 8.03], [1.08, 8.73, 9.24], [7.4, 5.04, 5.82], [3.48, 10.92, 8.02], [2.94, 2.66, 0.9], [9.63, 0.37, 0.45], [4.15, 7.03, 3.29], [11.55, 8.71, 3.16], [3.28, 0.38, 5.56], [8.99, 2.61, 5.24], [5.16, 10.94, 0.41], [2.51, 11.63, 1.03], [3.5, 7.24, 6.35], [7.25, 9.83, 4.49]], "W": [[5.43, 1.8, 1.49], [7.81, 7.61, 0.73], [10.23, 6.61, 1.62], [0.01, 3.62, 4.48], [4.14, 9.52, 4.78], [5.52, 2.7, 6.06], [2.82, 7.64, 11.21], [7.17, 11.6, 2.07], [0.25, 6.49, 11.22], [4.37, 5.98, 9.69], [10.13, 10.04, 5.08], [9.11, 9.65, 2.34], [5.68, 9.56, 6.94], [9.32, 6.23, 10.75], [0.93, 5.51, 6.52], [10.72, 4.58, 9.08], [3.61, 4.72, 7.37], [8.46, 8.01, 6.61], [7.63, 4.93, 1.02], [10.64, 7.14, 8.51], [11.57, 6.16, 3.92], [6.05, 7.01, 7.91], [6.17, 7.51, 5.14], [1.74, 5.9, 9.16], [4.07, 2.4, 3.83], [2.31, 2.91, 5.8], [4.84, 4.4, 2.29], [11.3, 7.89, 6.01], [0.18, 11.17, 10.41], [6.26, 0.45, 5.13], [0.12, 0.81, 5.08], [1.13, 0.73, 7.59], [4.62, 1.21, 10.37], [8.31, 5.67, 8.27], [1.93, 7.84, 4.46], [0.48, 4.26, 1.84], [8.0, 10.73, 6.92], [8.84, 11.48, 9.37], [8.49, 2.93, 7.83], [6.05, 8.94, 2.24], [4.56, 11.45, 3.06], [10.13, 9.03, 10.85], [0.36, 1.55, 0.58], [8.89, 0.29, 3.91], [9.33, 4.58, 3.31], [1.47, 3.3, 8.31], [5.57, 3.8, 11.34], [8.2, 3.67, 10.29], [0.97, 3.78, 10.85], [11.12, 2.91, 6.89], [10.16, 3.76, 0.35], [10.75, 1.92, 9.59], [2.09, 1.22, 10.02], [5.21, 6.49, 0.79], [6.8, 3.29, 3.76], [8.02, 8.46, 9.24], [6.86, 6.1, 3.16], [5.97, 10.55, 9.46], [2.99, 10.19, 10.55], [2.89, 5.18, 0.38], [3.38, 9.07, 1.75], [9.02, 7.41, 4.1], [7.73, 10.11, 11.57], [1.55, 1.73, 3.13], [5.49, 8.48, 10.95], [9.97, 5.33, 6.15]]}}, "density": {"method": "The volume that VASP's r²SCAN gave after the learned potential's quench.", "known_error": "Against 31 measured amorphous metals it was 3% high on average, and its root-mean-square error in a change was 9%.", "g_per_cm3": 13.9}, "resistivity": {"method": "Calculated by the Kubo–Greenwood formula, in r²SCAN without spin, by our plane-wave PAW DFT code, at 500 eV on a shifted 3×3×3 mesh. The formula's delta function is broadened to a half-width of 0.1 eV at 1/e of its height. The conductivity is averaged over the axes. The structure is VASP's relaxed one, with no thermal motion, so the temperature enters only by the Fermi function. Spin–orbit coupling, localisation beyond the cell, and a real sample's impurities, voids and surfaces are left out.", "known_error": "It narrowly missed our bar on 93 measured amorphous metals with under 40% of Mn, Fe and Co. It was about 10% low on average, and the root-mean-square error of the logarithm was 26% (32% among films), against 53% for one constant. By a split made afterwards, the 71 that are based on transition metals give 21% against 28%, with 83% of clearly different pairs in the right order, where our bar is 85%. All ten that measure over 300 µΩ cm came out at 0.4 to 0.7 of that. Only one of the 93 held nitrogen, and none was a boride or phosphide of an early transition metal.", "cautions": ["Some of these results are doubtful; see the notes after them."], "at_300_k_microohm_cm": 158.0, "at_other_broadenings_microohm_cm": {"0.05 eV": 163.0, "0.2 eV": 157.0, "0.4 eV": 152.0}, "notes_on_the_results": {"cautions": ["In this cell, Bragg reflections are stronger than in most of our glasses, and such partial order can lower the resistivity.", "Among the checked alloys that were calculated at 100 to 200 µΩ cm, one constant did as well as this method (22%), so a small difference from another such alloy may not be real."]}}, "density_of_states": {"method": "Our sums over the same levels, in r²SCAN without spin, by our plane-wave PAW DFT code, each broadened by exp(−x²/s²) with s = 0.15 eV, and counting both spins.", "known_error": "It wasn't checked against measurements. A measured Sommerfeld coefficient is larger than the bare one, by the electrons' coupling to vibrations and spins.", "at_the_fermi_level_per_ev_and_atom": 0.69}, "run_times": ["r²SCAN ground state and Kubo–Greenwood sums in our DFT code (97 atoms): 220 s on 16 vCPUs (AMD EPYC)."]}